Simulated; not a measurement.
{"formula": "In2WO6", "space_group": "P4_2/mnm", "property": "band gap under pressure", "method": {"name": "r²SCAN, from cells of slightly less and more volume with the shape and atoms relaxed, at 0 K", "program": "dft", "known_error": "In our tests of r²SCAN on nine mostly stiff crystals without moments, the gap's dE/d ln V was on average 1.0 eV from the measured one and its dE/dP 7 meV per GPa, though a soft crystal's error per GPa can be many times that."}, "notes": ["The slopes leave out spin–orbit coupling, which can change them.", "The remaining notes are on the crystal's structure and ground state.", "The gap in r²SCAN is typically 20 to 30% too narrow, by our tests."], "values": {"gap_slope_with_pressure_meV_per_GPa": 14.7, "gap_slope_with_log_volume_eV": -2.84, "least_direct_gap_slope_with_log_volume_eV": -2.84, "hydrostatic_bulk_modulus_GPa": 194}, "structure": {"cell": {"a": 4.817, "c": 9.561}, "sites": [["In", "4e", 0, 0, 0.3355], ["W", "2a", 0, 0, 0], ["O", "4f", 0.2829, 0.2829, 0], ["O", "8j", 0.3117, 0.3117, 0.3504]], "relaxed_in": "r²SCAN", "starting_structure": "a calculated one from the Alexandria database"}, "ground_state": {"method": "r²SCAN", "program": "dft", "energy_above_hull_meV_per_atom": 23, "band_gap_eV": 2.04, "band_gap_with_spin_orbit_eV": 2.03, "magnetic_order": "none"}, "notes_on_the_results": {"notes": ["With 2% less and more volume (steps of 0.02 in ln V), and the shape and atoms relaxed, the pressure changes by +4.07 and −3.68 GPa, which is a bulk modulus of 194 GPa. Each 1% of volume changes a by 0.39% and c by 0.22%.", "The r²SCAN gap changes by +57 meV when squeezed and by −57 meV when stretched, so dE/d ln V is −2.84 eV and dE/dP is 14.7 meV per GPa.", "The gap stays direct, so the least direct gap has nearly the same slope.", "The remaining notes are on the crystal's structure and ground state.", "The crystal lies 23 meV per atom above another structure of this formula, one built by analogy with a form of Fe₂WO₆, in space group Pbcn."]}, "run_times": {"this_property": ["r²SCAN relaxation in a fixed cell, 5 runs (18 atoms, 192 k-points): from 8 s (1 step) to 16 s (5 steps) on 16 vCPUs (AMD EPYC), summing to 58 s.", "r²SCAN single point with band energies, 3 runs (18 atoms, 75 k-points): from 11 s (bands at 22 k-points) to 13 s (bands at 30 k-points) on 4 vCPUs (AMD EPYC), summing to 37 s.", "Together these used 18 vCPU-minutes."]}}